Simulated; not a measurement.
{"formula": "Zr12AgZn3", "space_group": "P4/mmm", "property": "plasma frequency and Fermi velocity", "method": {"name": "r²SCAN", "program": "The DFT code and BoltzTraP2 26.3.1", "known_error": "In our tests on 28 metals, its plasma frequencies missed the measured ones by 13% in the median and were mostly too high, most of all in the magnets Fe and FeSn, at 1.7 and 2.6 times the measured."}, "notes": ["BoltzTraP2 interpolated the bands from 2904 irreducible k-points. The sums over the Fermi surface are at 300 K, without spin–orbit coupling. The plasma frequency is Drude's, unscreened. All electrons are taken to have one mean free path λ, which isn't calculated. Correlations that make electrons heavier are left out."], "values": {"plasma_frequency_eV": 2.86, "rms_fermi_velocity_1e5_m_per_s": 2.98, "resistivity_times_mean_free_path_1e-16_ohm_m2": 19.8, "lowest_plasma_frequency_eV": 2.5, "highest_plasma_frequency_eV": 3.03, "resistivity_times_mean_free_path_along_best_axis_1e-16_ohm_m2": 17.9, "resistivity_times_mean_free_path_along_worst_axis_1e-16_ohm_m2": 25.4}, "structure": {"cell": {"a": 4.353, "c": 17.449}, "sites": [["Zr", "1a", 0, 0, 0], ["Zr", "1b", 0, 0, 0.5], ["Zr", "2g", 0, 0, 0.2514], ["Zr", "4i", 0, 0.5, 0.1285], ["Zr", "4i", 0, 0.5, 0.3761], ["Ag", "1c", 0.5, 0.5, 0], ["Zn", "1d", 0.5, 0.5, 0.5], ["Zn", "2h", 0.5, 0.5, 0.2516]], "relaxed_in": "r²SCAN", "starting_structure": "a calculated one from the Alexandria database"}, "ground_state": {"method": "r²SCAN", "program": "dft", "energy_above_hull_meV_per_atom": 60, "magnetic_order": "none"}, "notes_on_the_results": {"notes": ["The plasma frequency is 3.03 eV in the ab plane and 2.50 along c, with a root mean square of 2.86. On their own k-mesh, these sums have 0.73 states per eV and atom at the Fermi level.", "The resistivity times λ is 17.9 × 10⁻¹⁶ Ω m² in the ab plane and 25.4 along c, with a harmonic mean of 19.8."]}, "run_times": {"this_property": ["r²SCAN single point with band energies, 13 runs (16 atoms, 243 k-points): from 12 s (bands at 40 k-points) to 66 s (bands at 1,088 k-points) on 16 vCPUs (AMD EPYC), summing to 8.7 min.", "BoltzTraP2, band interpolation and Boltzmann transport, 6 runs (16 atoms): from 3 s (15 bands, 84 irreducible k-points) to 73 s (15 bands, 2,904 irreducible k-points) on 4 vCPUs (AMD EPYC), summing to 1.8 min.", "Together these used 2.4 vCPU-hours."]}}